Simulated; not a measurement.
{"series": "Ir in the voids of amorphous equal alloys of Ta", "what_changes": "the other metal", "about": "These values are gathered from the members' own records, and the series may have further members that aren't given here. A pair of members is compared in the methods that have both. The methods disagree on it if two put it in opposite orders, each by more than any stated margin, and it's otherwise too close to tell if one is within that margin. Signs are counted likewise. A percentage is null where the mean size is within the margin. Agreement between methods doesn't show that they're right.", "quantities": [{"quantity": "the mean solution energy of an extra atom that was put into a void, against its element, in eV", "methods_and_checks": ["Plane-wave PAW DFT, on paths that a learned potential proposed, in cells of 100 to 120 atoms that learned potentials quenched. The other methods are single points on them, and PBEsol's and RPBE's are scaled to their own volumes. This missed its check. In 16 scored cases in glasses of metals alone, the main method's mean barrier was on average 48% from the measured activation energy of diffusion (Hahn et al., 1987; Dörner and Mehrer, 1991; Sharma et al., 1994; Faupel et al., 2003; Rigoni et al., 2024), and too low in all, where our mark was 20%. So these single hops' barriers and rates shouldn't be taken for those of long-range diffusion. Changes between guests in one glass were off by a mean of 0.18 eV, or 65% of their measured size, and 8 of the 8 over 0.3 eV had the right sign. Ag's mean barrier in CuZr was 32% over a doubtful measurement that we had set aside beforehand. No solution energy was checked. Sites differ, so in nitrides and carbides a case's mean solution energy has a standard error of about 0.24 eV (34% of its typical size), and its mean barrier one of 0.23 eV (18%). In other hosts those are 0.16 eV (26%) and 0.18 eV (16%)."], "members": [{"member": "amorphous Co₅₀Ta₅₀"}, {"member": "amorphous Ni₅₀Ta₅₀", "note": "In 4 of 6 places it took a host atom's site.", "r²SCAN": -0.69, "PBEsol": -0.56, "RPBE": -0.6}, {"member": "amorphous Cu₅₀Ta₅₀", "note": "In 5 of 6 places it took a host atom's site. Its record has doubts on 1 of 6 places.", "PBEsol": -0.49, "RPBE": -0.5}, {"member": "amorphous Ru₅₀Ta₅₀", "note": "In 3 of 6 places it took a host atom's site. Its record has doubts on 1 of 6 places.", "r²SCAN": -0.36, "PBEsol": -0.28, "RPBE": -0.34}]}, {"quantity": "the mean barrier of the lowest single hop that was found from where it came to rest, in eV", "methods_and_checks": ["Plane-wave PAW DFT, on paths that a learned potential proposed, in cells of 100 to 120 atoms that learned potentials quenched. The other methods are single points on them, and PBEsol's and RPBE's are scaled to their own volumes. This missed its check. In 16 scored cases in glasses of metals alone, the main method's mean barrier was on average 48% from the measured activation energy of diffusion (Hahn et al., 1987; Dörner and Mehrer, 1991; Sharma et al., 1994; Faupel et al., 2003; Rigoni et al., 2024), and too low in all, where our mark was 20%. So these single hops' barriers and rates shouldn't be taken for those of long-range diffusion. Changes between guests in one glass were off by a mean of 0.18 eV, or 65% of their measured size, and 8 of the 8 over 0.3 eV had the right sign. Ag's mean barrier in CuZr was 32% over a doubtful measurement that we had set aside beforehand. No solution energy was checked. Sites differ, so in nitrides and carbides a case's mean solution energy has a standard error of about 0.24 eV (34% of its typical size), and its mean barrier one of 0.23 eV (18%). In other hosts those are 0.16 eV (26%) and 0.18 eV (16%)."], "members": [{"member": "amorphous Co₅₀Ta₅₀"}, {"member": "amorphous Ni₅₀Ta₅₀", "note": "In 4 of 6 places it took a host atom's site.", "r²SCAN": 1.83, "PBEsol": 1.84, "RPBE": 1.61}, {"member": "amorphous Cu₅₀Ta₅₀", "note": "In 5 of 6 places it took a host atom's site. Its record has doubts on 1 of 6 places.", "r²SCAN": 1.65, "PBEsol": 1.62, "RPBE": 1.39}, {"member": "amorphous Ru₅₀Ta₅₀", "note": "In 3 of 6 places it took a host atom's site. Its record has doubts on 1 of 6 places.", "r²SCAN": 1.25, "PBEsol": 1.24, "RPBE": 1.16}]}, {"quantity": "the mean energy at that hop's top, against the guest's element, in eV", "methods_and_checks": ["Plane-wave PAW DFT, on paths that a learned potential proposed, in cells of 100 to 120 atoms that learned potentials quenched. The other methods are single points on them, and PBEsol's and RPBE's are scaled to their own volumes. This missed its check. In 16 scored cases in glasses of metals alone, the main method's mean barrier was on average 48% from the measured activation energy of diffusion (Hahn et al., 1987; Dörner and Mehrer, 1991; Sharma et al., 1994; Faupel et al., 2003; Rigoni et al., 2024), and too low in all, where our mark was 20%. So these single hops' barriers and rates shouldn't be taken for those of long-range diffusion. Changes between guests in one glass were off by a mean of 0.18 eV, or 65% of their measured size, and 8 of the 8 over 0.3 eV had the right sign. Ag's mean barrier in CuZr was 32% over a doubtful measurement that we had set aside beforehand. No solution energy was checked. Sites differ, so in nitrides and carbides a case's mean solution energy has a standard error of about 0.24 eV (34% of its typical size), and its mean barrier one of 0.23 eV (18%). In other hosts those are 0.16 eV (26%) and 0.18 eV (16%)."]}]}